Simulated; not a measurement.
{"material": "amorphous Ge₁₈Sb₁₁Si₁₀Te₆₁", "family": "selector and phase-change alloys", "design": {"base": "Te", "second": "Ge", "second_percent": 18, "third": "Sb", "third_percent": 11, "fourth": "Si", "fourth_percent": 10}, "nominal_atomic_percent": {"Ge": 18.0, "Sb": 11.0, "Si": 10.0, "Te": 61.0}, "method": "One cell of this glass, which learned potentials quenched from the melt and DFT then relaxed. One cell's values scatter about the glass's. The melts were cooled under a load, which was chosen to bring six trial glasses near their measured densities. So fast a quench leaves more disorder than a real glass has, and the composition may really crystallise or unmix. The cells were relaxed in r²SCAN+rVV10 at one k-point, without spin, first by VASP and then more tightly by our DFT code, which moved this cell's atoms by up to 1.08 Å. The density, the neighbours, the spectrum and HSE06's levels are our DFT code's, of the cells as it left them. The moduli, the formation energy and any dielectric constant are VASP's, of the cells as VASP had left them. A cell counts as relaxed if no force is over 0.15 eV/Å. A learned potential proposes how the ions follow a strain or a field, and directions in which it slides are pinned. That can leave one cell's modulus a fifth too high. The moduli are Voigt's averages, an upper bound. Neighbours are counted within 0.4 Å of the sum of their covalent radii but not across four-membered rings, and their means are over the atoms. The mean bond length averages each kind of bond's median. The formation energy is from the elements' crystals and molecules, whose runs had their own cutoff and k-meshes, with no correction. The electrons' responses are plain r²SCAN's. The spectrum is our DFT code's, of independent electrons on a 2×2×2 mesh, with the empty bands raised by HSE06's shift. Tauc's line is fitted where α is 100,000 to 400,000 per cm. The index is at 1550 nm, from that spectrum alone. The index leaves out the defects' absorption, below the Tauc gap or under 0.25 eV in r²SCAN. From that cut up to the foot of the range of Tauc's fit, or to 0.2 eV above the cut if that is higher, ε₂ is capped by a curve of Tauc's form, (1 − cut/E)², which is scaled to meet the spectrum there, so that ε₂ falls to zero with no step. That shape is a choice. The cut, and the share of ε₂ that the cap keeps, are the whole glass's. A nearly gapless cell's index can be a fifth from the others'. In plain r²SCAN this cell's gap is 0.55 eV at Γ, but 0.42 eV on the spectrum's mesh, so a gap at Γ overstates its band gap.", "check_against_measurements": {"summary": "Against measurements on chalcogenide films and glasses, this method's mean error, and its root-mean-square error in a change, were: density 3% low and 4% (32 cases, and 1 with no value); Young's modulus 14% low and 20% (32 cases); index 7% high and 11% (18 cases); dielectric constant κ 4% high and 24% (8 cases, and 2 with no value); Tauc gap 22% low and 29% (27 cases). Over amorphous materials of all sorts, they were 1% high and 2% for 50 bond lengths, and 1% high and 13% for 53 coordination numbers. Between like materials the Tauc gap did no better than predicting no change. There were too few cases to judge dielectric constant κ. No formation energy or thermal conductivity was compared. The check didn't have the cap on the spectrum, or our DFT code's relaxation, spectra and levels, so the errors with those are untested.", "properties": {"density": {"bar": "met", "least_change_taken_as_resolved": "10%"}, "Young's modulus": {"bar": "missed, with an error in a change of 20%, against a bar of 13% and 44% for predicting no change", "least_change_taken_as_resolved": "22%"}, "refractive index": {"bar": "missed, with an error in a change of 11%, against a bar of 3.5% and 22% for predicting no change", "least_change_taken_as_resolved": "13%"}, "mean bond length": {"bar": "missed, with an error in a change of 2.7% among films, against a bar of 2% and 22% for predicting no change", "least_change_taken_as_resolved": "4%"}, "mean coordination number": {"bar": "missed, with an error in a change of 13% (15% among films), against a bar of 10% and 69% for predicting no change", "least_change_taken_as_resolved": "17%"}}, "failed": {"Tauc gap, between like materials": "an error in a change of 29%, against a bar of 9% and 24% for predicting no change"}}, "atoms_in_the_cell": {"Ge": 18, "Sb": 12, "Si": 10, "Te": 62}, "density_g_per_cm3": 5.324, "youngs_modulus_gpa": null, "mean_coordination": 2.765, "mean_bond_length_angstrom": 2.713, "formation_energy_ev_per_atom": 0.018, "refractive_index": 4.058, "tauc_gap_ev": 0.831, "bulk_modulus_gpa": null, "shear_modulus_gpa": null, "hse06_gap_between_levels_at_gamma_ev": 0.866, "failures": ["It gave no response to a field. As VASP had left it, its gap in r²SCAN is under 0.25 eV, which is too narrow for a finite field."], "structure_from_the_learned_potential": {"cubic_cell_side_angstrom": 14.951, "positions_angstrom": {"Ge": [[5.888, 1.193, 2.124], [4.248, 1.878, 10.28], [14.092, 4.41, 8.723], [6.978, 9.43, 8.0], [8.593, 6.475, 12.853], [12.022, 8.273, 12.707], [4.326, 14.889, 14.412], [13.771, 12.027, 11.119], [10.49, 10.948, 6.372], [2.537, 3.95, 1.751], [11.731, 5.432, 6.513], [7.697, 11.852, 8.692], [10.18, 11.888, 4.088], [11.551, 4.751, 14.594], [9.059, 9.805, 11.436], [3.333, 5.897, 13.745], [14.296, 13.727, 2.794], [10.424, 7.531, 9.14]], "Sb": [[1.875, 4.51, 8.845], [2.79, 12.487, 10.816], [0.13, 0.83, 9.623], [10.984, 0.581, 1.577], [7.871, 4.117, 5.936], [12.982, 8.834, 3.941], [7.909, 3.144, 14.611], [9.003, 14.414, 12.966], [0.586, 12.506, 7.41], [11.293, 1.851, 8.229], [1.387, 9.09, 12.563], [5.197, 9.392, 11.674]], "Si": [[2.063, 12.102, 4.162], [5.461, 7.935, 4.883], [14.638, 6.265, 14.206], [14.342, 3.485, 2.044], [1.998, 4.6, 5.162], [5.961, 8.431, 1.334], [12.173, 13.089, 13.842], [7.641, 0.849, 7.794], [4.007, 12.943, 2.97], [6.084, 11.658, 3.022]], "Te": [[3.179, 7.299, 11.292], [10.061, 12.838, 8.074], [11.896, 13.9, 4.109], [9.489, 9.103, 13.85], [9.028, 0.899, 9.889], [4.363, 10.506, 9.19], [14.688, 3.76, 14.44], [13.319, 3.35, 6.365], [3.813, 9.599, 1.926], [13.399, 14.926, 0.139], [5.918, 6.538, 6.885], [0.342, 11.185, 2.516], [2.268, 10.589, 6.16], [3.046, 7.905, 4.029], [7.713, 7.887, 10.211], [13.0, 10.266, 6.368], [11.164, 6.567, 4.282], [10.901, 10.011, 2.418], [5.075, 4.093, 11.592], [7.568, 11.926, 11.38], [11.022, 5.801, 11.855], [10.361, 1.94, 13.85], [7.213, 10.596, 0.991], [9.067, 5.576, 0.483], [9.658, 4.808, 8.068], [7.825, 3.978, 11.62], [13.023, 14.474, 8.016], [6.059, 10.392, 5.257], [1.091, 1.752, 2.536], [6.947, 6.976, 3.11], [2.607, 13.432, 0.852], [0.945, 14.184, 5.102], [9.324, 8.659, 6.715], [5.987, 2.752, 7.515], [12.637, 7.119, 0.521], [14.512, 6.774, 11.75], [7.962, 13.285, 3.834], [12.956, 2.909, 10.569], [13.635, 11.042, 13.676], [2.552, 14.272, 8.451], [1.871, 2.596, 6.732], [11.388, 9.865, 10.299], [0.373, 14.168, 11.973], [6.111, 13.785, 7.909], [0.14, 5.417, 3.528], [4.588, 0.207, 4.142], [13.159, 6.879, 8.177], [1.606, 7.519, 0.281], [3.577, 10.973, 13.422], [1.913, 2.757, 11.289], [10.029, 12.767, 0.159], [11.884, 3.209, 2.573], [5.739, 7.145, 14.147], [9.282, 1.305, 5.913], [0.717, 10.43, 9.953], [4.856, 14.659, 11.84], [4.133, 4.184, 3.916], [1.761, 6.629, 6.582], [7.999, 2.537, 2.635], [4.447, 2.497, 0.302], [6.608, 14.225, 0.515], [11.418, 13.865, 11.571]]}}, "structure_relaxed_by_dft": {"cubic_cell_side_angstrom": 15.064, "positions_angstrom": {"Ge": [[5.805, 1.148, 2.2], [4.334, 1.932, 10.431], [14.184, 4.502, 8.813], [7.077, 9.576, 8.073], [8.766, 6.505, 13.142], [12.326, 8.161, 12.755], [4.295, 14.95, 14.559], [13.772, 12.27, 11.077], [10.595, 11.025, 6.374], [2.392, 3.925, 1.715], [11.799, 5.517, 6.384], [7.894, 11.933, 8.826], [10.214, 11.95, 4.085], [11.728, 4.785, 14.628], [9.246, 9.763, 11.534], [3.652, 5.842, 13.518], [14.426, 13.829, 2.84], [10.451, 7.51, 9.188]], "Sb": [[1.858, 4.686, 8.909], [2.751, 12.602, 10.975], [0.218, 0.999, 9.783], [11.015, 0.473, 1.761], [7.501, 4.643, 5.828], [13.137, 8.939, 3.87], [7.882, 3.393, 0.092], [8.978, 14.666, 13.129], [0.577, 12.551, 7.591], [11.498, 1.921, 8.195], [1.49, 9.06, 12.652], [5.32, 9.652, 11.8]], "Si": [[2.037, 12.136, 4.222], [5.351, 8.066, 4.847], [14.932, 6.05, 14.244], [14.393, 3.373, 2.118], [1.957, 4.601, 5.148], [5.835, 8.531, 1.309], [12.189, 13.287, 13.918], [7.779, 0.951, 7.736], [4.01, 12.951, 3.028], [6.113, 11.713, 3.063]], "Te": [[3.375, 7.48, 11.239], [10.328, 12.735, 8.287], [11.99, 13.947, 4.155], [9.632, 8.957, 13.963], [8.811, 1.39, 10.087], [4.488, 10.835, 9.354], [14.83, 3.541, 14.614], [13.401, 3.367, 6.446], [3.698, 9.714, 1.92], [13.386, 15.036, 0.27], [5.699, 6.595, 6.894], [0.366, 11.29, 2.468], [2.105, 10.595, 6.212], [2.919, 8.038, 4.034], [7.705, 7.985, 10.294], [13.125, 10.412, 6.262], [11.236, 6.757, 4.204], [11.037, 10.134, 2.371], [5.659, 3.696, 12.002], [7.863, 11.971, 11.514], [11.152, 5.783, 12.007], [10.157, 2.046, 14.123], [7.219, 10.63, 1.028], [9.361, 5.725, 0.696], [9.617, 4.921, 7.783], [8.035, 3.987, 10.631], [13.182, 14.695, 8.173], [6.011, 10.496, 5.33], [1.071, 1.726, 2.777], [6.867, 7.087, 3.103], [2.592, 13.487, 0.925], [0.895, 14.192, 5.231], [9.389, 8.767, 6.806], [6.005, 2.695, 7.237], [13.014, 7.0, 0.522], [14.749, 6.666, 11.79], [8.001, 13.359, 3.864], [13.172, 2.992, 10.691], [13.637, 11.273, 13.621], [2.583, 14.278, 8.575], [1.906, 2.706, 6.869], [11.596, 9.729, 10.405], [0.268, 14.376, 12.061], [6.31, 13.946, 8.117], [0.045, 5.371, 3.528], [4.563, 0.106, 4.23], [13.137, 6.916, 8.189], [1.908, 7.164, 0.154], [3.551, 11.002, 13.568], [2.035, 2.928, 11.411], [10.01, 12.864, 0.044], [11.966, 3.045, 2.729], [5.901, 7.218, 14.251], [9.603, 1.122, 6.031], [0.668, 10.539, 10.135], [4.783, 14.744, 11.987], [4.072, 4.277, 3.836], [1.675, 6.659, 6.554], [7.913, 2.538, 2.794], [4.397, 2.456, 0.313], [6.607, 14.342, 0.542], [11.478, 14.386, 11.741]]}}, "structure_as_vasp_had_left_it": {"cubic_cell_side_angstrom": 15.066, "positions_angstrom": {"Ge": [[5.907, 1.182, 2.147], [4.18, 1.855, 10.406], [14.177, 4.498, 8.804], [7.019, 9.555, 8.08], [8.696, 6.498, 13.009], [12.204, 8.27, 12.809], [4.288, 14.972, 14.59], [13.839, 12.19, 11.135], [10.561, 11.052, 6.371], [2.455, 3.974, 1.762], [11.788, 5.507, 6.512], [7.815, 11.935, 8.806], [10.215, 11.959, 4.067], [11.688, 4.803, 14.531], [9.164, 9.863, 11.561], [3.488, 5.868, 13.701], [14.413, 13.802, 2.854], [10.471, 7.576, 9.22]], "Sb": [[1.858, 4.677, 8.943], [2.772, 12.599, 10.948], [0.16, 0.92, 9.752], [11.023, 0.487, 1.68], [7.827, 4.309, 5.942], [13.077, 8.871, 3.937], [7.952, 3.188, 14.822], [9.062, 14.605, 12.985], [0.586, 12.536, 7.524], [11.451, 1.885, 8.214], [1.406, 9.121, 12.712], [5.234, 9.588, 11.792]], "Si": [[2.101, 12.183, 4.209], [5.507, 7.969, 4.813], [14.831, 6.18, 14.329], [14.41, 3.431, 2.14], [2.0, 4.623, 5.197], [5.952, 8.489, 1.255], [12.238, 13.219, 13.917], [7.823, 0.864, 7.86], [4.044, 12.998, 3.002], [6.102, 11.683, 3.001]], "Te": [[3.244, 7.433, 11.343], [10.208, 12.842, 8.209], [11.961, 13.983, 4.16], [9.541, 9.02, 13.983], [9.068, 1.275, 10.032], [4.44, 10.718, 9.298], [14.841, 3.665, 14.646], [13.427, 3.42, 6.429], [3.82, 9.665, 1.917], [13.442, 14.995, 0.236], [5.98, 6.543, 6.835], [0.409, 11.268, 2.512], [2.299, 10.68, 6.213], [3.047, 7.982, 4.043], [7.714, 8.026, 10.315], [13.096, 10.408, 6.297], [11.172, 6.689, 4.301], [11.059, 10.134, 2.374], [5.137, 4.15, 11.429], [7.728, 12.035, 11.508], [11.092, 5.853, 11.91], [10.374, 1.95, 14.025], [7.258, 10.642, 0.958], [9.25, 5.598, 0.485], [9.709, 4.864, 8.055], [7.884, 4.075, 11.7], [13.184, 14.631, 8.116], [6.166, 10.419, 5.234], [1.091, 1.76, 2.723], [6.937, 6.981, 3.003], [2.581, 13.481, 0.926], [0.921, 14.232, 5.201], [9.396, 8.783, 6.838], [6.098, 2.696, 7.46], [12.835, 7.051, 0.54], [14.632, 6.734, 11.863], [7.993, 13.349, 3.817], [13.066, 2.959, 10.642], [13.704, 11.181, 13.69], [2.554, 14.329, 8.553], [1.874, 2.702, 6.89], [11.522, 9.861, 10.433], [0.343, 14.321, 12.076], [6.251, 13.935, 8.078], [0.111, 5.413, 3.553], [4.605, 0.162, 4.163], [13.172, 6.953, 8.228], [1.732, 7.404, 0.256], [3.514, 11.041, 13.558], [1.92, 2.941, 11.408], [10.044, 12.85, 0.029], [11.987, 3.057, 2.722], [5.849, 7.183, 14.177], [9.472, 1.252, 5.984], [0.735, 10.542, 10.098], [4.801, 14.782, 12.028], [4.121, 4.219, 3.915], [1.818, 6.692, 6.597], [8.002, 2.574, 2.659], [4.419, 2.475, 0.317], [6.633, 14.345, 0.501], [11.534, 14.162, 11.652]]}}, "notes_on_the_results": {"why_null": "Values of youngs_modulus_gpa, bulk_modulus_gpa and shear_modulus_gpa that aren't known to be sound are left out."}, "run_times": ["melt and quench on a learned NEP in LAMMPS, and an anneal on PET-MAD-S 1.6, 6 runs (98 to 102 atoms): 966 to 1,153 s each on 4 vCPUs (AMD EPYC).", "r²SCAN+rVV10 relaxation in our DFT code, 6 runs (98 to 102 atoms): 70 to 275 s each on 8 vCPUs (AMD EPYC, Intel Xeon).", "r²SCAN optical spectrum and HSE06 levels in our DFT code, 6 runs (98 to 102 atoms): 106 to 273 s each on 16 vCPUs (AMD EPYC, Intel Xeon)."]}